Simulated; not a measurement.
{"property": "formation energy and charge levels of a defect in a 2D semiconductor or insulator", "host": "monolayer MoSe₂ (2H)", "formula": "MoSe2", "defect": "Y on a site of Se", "symbol": "Y_Se", "series": ["Atoms on a site of Se, in monolayer MoSe₂, with what is put in changing", "Monolayers with Y on the site of an anion, with the host changing"], "method": "Plane-wave PAW DFT in our DFT code, on a free-standing monolayer that repeats only in its plane, with no symmetry and no vibrations. r²SCAN+rVV10 made 70 rough relaxations in a cell of 48 sites at one k-point, from different sites, remade bonds, random moves and net spins, and from the lowest neutral shapes among 120 relaxations in the learned potential PET-MAD and in another. r²SCAN+rVV10 relaxed the lowest few at each charge in the main cell of 108 sites at Γ, and HSE06, which has no dispersion here, relaxed the lowest few of those, and each charge's shape at the next. r²SCAN+rVV10 also tried HSE06's lowest. rev-vdW-DF2 relaxed only r²SCAN+rVV10's lowest, or failing that HSE06's. Each of these three functionals has its own lattice, which is held. Forces were brought under 0.025 eV/Å. The charges from −2 to +2 were tried. The screened hybrid is a single point on HSE06's structure. It is r²SCAN with a share of exact exchange that follows the sheet's calculated screening, from 6% at short range to 100% at long range. Spin–orbit coupling is only in the values that name it, which are single points with any moment along the normal. Each listed charge's lowest state in the main cell was tested by our DFT code's search for lower electronic states. A charged cell is corrected to a lone defect by our own form of the dielectric-slab correction (after Komsa and others, Phys. Rev. X 4, 031044), with r²SCAN+rVV10's static polarisabilities and the far atoms' potentials.", "lab_check_and_known_error": "This kind missed its lab check for levels, sites and ionisation energies, and passed it for the type of doping. The levels were measured by tunnelling in Mo and W dichalcogenides on substrates, while these sheets are free, and are themselves uncertain by 0.1 to 0.35 eV. With spin–orbit shifts added, HSE06's one-electron levels missed 21 measured depths by 0.30 eV on average (14% of the gap, against a mark of 10%), mostly by being shallower, and ordered 87% of clearly different pairs rightly. Its charge transition levels missed 12 by 0.29 eV (15%), the screened hybrid's by 0.27 (14%), and both ordered only 55% rightly. HSE06 had the measured type of doping in 24 of 26 cases, and the site, shape or spin in 10 of 14, some of them measured on thicker crystals, and two hosts' ionisation energies missed by 3% on average. Before doubtful measurements were set aside those were 25 of 29, 10 of 15 and, for three hosts, 6%. No formation energy was checked against a measurement. In r²SCAN+rVV10, and mostly in Mo and W dichalcogenides, a cell about twice as large moved formation energies and levels by 0.02 eV on average (under 1% of the mean energy or gap), though a shallow carrier's can move by 0.2. In that functional VASP repeated 49 formation energies to 0.02 eV on average (0.7% of their mean size), and 99 levels to under 0.01 eV (0.3% of the gap). In 59 cases from across this kind, a search with three times the starts found an HSE06 state that was over 0.1 eV lower (4% of a typical gap) at 10 of 195 charges, by up to 0.85 eV, though at none in a Mo or W dichalcogenide.", "definitions": "A defect counts as named while its guests stay near their sites and no other atom leaves its own by most of a bond. Other defects of the same atoms, such as swaps, weren't searched in full. Charge transition levels are thermodynamic, between the lowest shapes and spins found at each charge, and include the weakly screened energy of charging a sheet in vacuum. Of the band gaps, only the screened hybrid's and G₀W₀'s have that energy too, so a level just beyond another method's edge (a negative depth) can be inside a free sheet's gap. The screened hybrid's depths can be a few tenths of an eV too large, as its gap is mostly wider than G₀W₀'s and lacks spin–orbit coupling. A substrate or a dielectric would narrow the gap, and make donors and acceptors shallower. A carrier spreads over the cell if its mean weight on the outer half of the atoms is over 60% of that on all. A charge that is only such a carrier isn't counted, and a method that doesn't hold a charge has no value for its levels. A defect that is positive at mid-gap acts as a donor, and one that is negative as an acceptor, while a neutral one may still be a deep trap. There two charges are given where a level lies within 0.1 eV, and a neutral defect's spread carrier counts as given up. The screening length is 2π times the in-plane polarisability. One-electron levels are Kohn–Sham eigenvalues above that method's valence band, aligned by the far atoms with no charge correction. They're among the ten bands on either side of the last filled one, less those that spread over the cell. Without spin or spin–orbit coupling each holds two electrons. HSE06's solid reservoirs have r²SCAN+rVV10's cells, which are scaled to its own minimum unless they hold layers, chains or molecules. In a limit that is rich in one of the host's elements, the monolayer sets the other's, and no further compound is considered. A method in which the monolayer is unstable against its elements has no such limits. Heights count from the bent sheet, and nearest atoms are in Å from the defect's middle, with z along the normal. Moments are Hirshfeld's. A small v is a vacancy.", "notes": ["In HSE06 the level to the charge +2 lies well inside the valence band, and isn't listed.", "At the charge -2, r²SCAN+rVV10 didn't hold a further electron at the defect."], "host_values": {"lattice_constants_Å": {"HSE06": [3.281], "r²SCAN+rVV10": [3.304], "rev-vdW-DF2": [3.304]}, "bonds_in_HSE06_Å": {"Mo–Se": [2.51]}, "band_gap_eV": {"HSE06": 1.98, "screened hybrid": 2.44, "r²SCAN+rVV10": 1.57, "rev-vdW-DF2": 1.49, "r²SCAN+rVV10 with spin–orbit coupling": 1.46, "G₀W₀ from r²SCAN, on HSE06's structure": 2.18}, "valence_band_from_the_vacuum_eV": {"HSE06": -5.72, "screened hybrid": -5.99, "r²SCAN+rVV10": -5.58, "rev-vdW-DF2": -5.53, "r²SCAN+rVV10 with spin–orbit coupling": -5.48}, "static_screening_length_in_r²SCAN+rVV10_Å": 49.5, "carriers_trapped_by_the_perfect_sheet": {"about": "In the same cells and methods, the sheet with no defect was searched for a pair of holes or of electrons that traps itself, from joined atoms and broken bonds, and in HSE06 for a single carrier, from a few distortions. A positive depth means that they are lower trapped than in the band, and a negative one that the state is metastable. No barrier to trapping was calculated, and none of this was checked against a measurement.", "states": [{"carriers": "an electron", "structure_in_HSE06": "No bond is made or broken. The largest moment is 0.53 μB, on Mo.", "transition": "(0/-1)", "below_the_conduction_band_eV": {"HSE06": -0.29, "screened hybrid": -0.07}}]}, "formation_energy_eV_per_formula_unit": {"HSE06": -2.31, "r²SCAN+rVV10": -2.05, "rev-vdW-DF2": -1.85}}, "formation_energy_when_neutral_eV": {"from hcp Y and solid Se (P3_121)": {"HSE06": 1.29, "r²SCAN+rVV10": 1.31, "rev-vdW-DF2": 1.38}, "on the two limits": "They are lower bounds, since a guest's own compounds with the host's elements may form first, which can raise them by several eV.", "Mo-rich, with Y from hcp Y": {"HSE06": 0.14, "r²SCAN+rVV10": 0.29, "rev-vdW-DF2": 0.46}, "Se-rich, with Y from hcp Y": {"HSE06": 1.29, "r²SCAN+rVV10": 1.31, "rev-vdW-DF2": 1.38}}, "charge_with_the_Fermi_level_at_mid_gap": {"HSE06": "0", "screened hybrid": "0", "r²SCAN+rVV10": "0", "rev-vdW-DF2": "0"}, "charges_stable_within_the_gap": {"HSE06": [1, 0, -1], "screened hybrid": [1, 0, -1]}, "charge_transition_levels": [{"transition": "(+1/0)", "from_the_vacuum_eV": {"HSE06": -5.22, "screened hybrid": -5.2, "r²SCAN+rVV10": -5.25, "rev-vdW-DF2": -5.33, "r²SCAN+rVV10 with spin–orbit coupling": -5.24}, "above_the_valence_band_eV": {"HSE06": 0.5, "screened hybrid": 0.79, "r²SCAN+rVV10": 0.33, "rev-vdW-DF2": 0.21, "r²SCAN+rVV10 with spin–orbit coupling": 0.24}, "below_the_conduction_band_eV": {"HSE06": 1.47, "screened hybrid": 1.65, "r²SCAN+rVV10": 1.24, "rev-vdW-DF2": 1.29, "r²SCAN+rVV10 with spin–orbit coupling": 1.22}}, {"transition": "(0/-1)", "from_the_vacuum_eV": {"HSE06": -4.28, "screened hybrid": -4.25, "r²SCAN+rVV10": -4.3, "rev-vdW-DF2": -4.39, "r²SCAN+rVV10 with spin–orbit coupling": -4.3}, "above_the_valence_band_eV": {"HSE06": 1.44, "screened hybrid": 1.73, "r²SCAN+rVV10": 1.28, "rev-vdW-DF2": 1.15, "r²SCAN+rVV10 with spin–orbit coupling": 1.18}, "below_the_conduction_band_eV": {"HSE06": 0.54, "screened hybrid": 0.7, "r²SCAN+rVV10": 0.29, "rev-vdW-DF2": 0.35, "r²SCAN+rVV10 with spin–orbit coupling": 0.28}}], "agreement_of_the_methods": "HSE06, r²SCAN+rVV10 and rev-vdW-DF2 agree on the sign of the formation energy from the elements, and span 0.09 eV, or 7% of the largest. HSE06, screened hybrid, r²SCAN+rVV10 and rev-vdW-DF2 agree on its charge at mid-gap. From the vacuum, the 4 functionals' (+1/0) levels span 0.13 eV, or 7% of HSE06's gap. From the vacuum, the 4 functionals' (0/-1) levels span 0.14 eV, or 7% of HSE06's gap.", "states": [{"charge": 1, "method": "HSE06", "net_spin_μB": 2, "structure": "One Y lies 0.58 Å outwards from a site of Se, with 3 Mo at 2.97 (×2) and 2.99 Å and 6 Se at 3.19 (×2), 3.20 (×3) and 3.22 Å.", "largest_moments_μB": ["Mo 0.50", "Mo 0.50", "Mo 0.50", "Y 0.37", "Mo -0.06", "Mo -0.06", "Mo -0.06"], "Bader_charges_e": ["Y +1.66"], "one_electron_levels_in_the_gap_eV": {"HSE06": ["1.16 (×2): down, empty, 56% on Mo, 24% on Se, 20% on Y"], "r²SCAN+rVV10 with spin–orbit coupling": ["0.68 (×2): empty"]}, "charge_correction_eV": 0.84, "nearest_atoms": ["Y 0.00 0.00 2.11", "Mo 0.00 -1.86 -0.22", "Mo -1.60 0.91 -0.22", "Mo 1.59 0.90 -0.23", "Se 3.15 -0.03 1.56", "Se -3.15 -0.03 1.56", "Se -1.57 2.72 1.56", "Se 1.58 -2.74 1.56", "Se 1.57 2.72 1.56", "Se -1.59 -2.74 1.56", "Se 0.00 -0.02 -1.91"], "next_states_found": [{"higher_by_eV": {"HSE06": 0.1}, "net_spin_μB": 0, "structure": "One Y lies 0.59 Å outwards and 0.30 Å sideways from a site of Se, with 3 Mo at 2.85 and 3.08 (×2) Å and 6 Se at 2.99 (×2), 3.17, 3.19 and 3.50 (×2) Å. Its moments are opposed (a broken-symmetry state), so this isn't a true gap between multiplets."}]}, {"charge": 0, "method": "HSE06", "net_spin_μB": 1, "structure": "One Y lies 0.50 Å outwards and 0.20 Å sideways from a site of Se, with 3 Mo at 2.85 and 2.98 (×2) Å and 6 Se at 3.04, 3.07, 3.16, 3.19 and 3.38 (×2) Å.", "largest_moments_μB": ["Mo 0.48", "Mo 0.42", "Y 0.14", "Mo -0.13"], "Bader_charges_e": ["Y +1.58"], "one_electron_levels_in_the_gap_eV": {"HSE06": ["0.27: up, filled, 62% on Mo, 27% on Se, 11% on Y", "0.32: up, filled, 60% on Mo, 24% on Se, 15% on Y", "0.49: down, filled, 58% on Mo, 24% on Se, 18% on Y", "1.48: down, empty, 58% on Mo, 24% on Se, 18% on Y"], "r²SCAN+rVV10 with spin–orbit coupling": ["0.27: filled", "0.33: filled", "0.45: filled", "0.98: empty"]}, "nearest_atoms": ["Y 0.00 0.00 2.05", "Mo -0.21 -1.96 -0.19", "Mo -1.79 0.77 -0.20", "Mo 1.50 0.84 -0.23", "Se 1.44 2.64 1.57", "Se 3.03 -0.11 1.56", "Se 1.41 -2.83 1.57", "Se -1.73 2.60 1.57", "Se -1.78 -2.85 1.56", "Se -3.34 -0.15 1.56", "Se -0.16 -0.11 -1.87"]}, {"charge": -1, "method": "HSE06", "net_spin_μB": 0, "structure": "One Y lies 0.42 Å outwards from a site of Se, with 3 Mo at 2.89 Å and 6 Se at 3.20 Å.", "Bader_charges_e": ["Y +1.51"], "one_electron_levels_in_the_gap_eV": {"HSE06": ["0.71 (×2): filled, 60% on Mo, 24% on Se, 16% on Y"], "r²SCAN+rVV10 with spin–orbit coupling": ["0.71 (×4): filled"]}, "charge_correction_eV": 0.64, "nearest_atoms": ["Y 0.00 0.00 1.96", "Mo 0.00 -1.90 -0.22", "Mo -1.65 0.95 -0.21", "Mo 1.64 0.95 -0.22", "Se 1.59 -2.74 1.56", "Se 1.57 2.75 1.56", "Se -3.17 -0.01 1.56", "Se -1.58 2.75 1.56", "Se 3.17 -0.01 1.56", "Se -1.60 -2.74 1.56", "Se 0.00 0.00 -1.84"]}], "run_times": ["r²SCAN+rVV10 single point in our DFT code (48 atoms): 16 s on 4 vCPUs (AMD EPYC).", "r²SCAN+rVV10 rough relaxations of the search, up to eight in turn, in our DFT code, 17 runs (48 atoms): 63 to 10,671 s each on 4 vCPUs (AMD EPYC, Intel Xeon).", "relaxations with a learned potential, and not DFT (48 atoms): 4 s on one shared H100.", "relaxations with the learned potential PET-MAD, and not DFT (48 atoms): 60 s on 16 vCPUs (Intel Xeon).", "r²SCAN+rVV10 single point in our DFT code, 6 runs (108 atoms): 37 to 231 s each on 16 vCPUs (AMD EPYC, AMD EPYC 9755).", "r²SCAN+rVV10 relaxation in our DFT code, 7 runs (108 atoms): 44 to 562 s each on 16 vCPUs (AMD EPYC, Intel Xeon).", "HSE06 single point in our DFT code (108 atoms): 18 s on one H200.", "HSE06 relaxation in our DFT code, 5 runs (108 atoms): 12 to 29 s each on one H200.", "HSE06 relaxation in our DFT code, 8 runs (108 atoms): 136 to 1,144 s each on 16 vCPUs (AMD EPYC, Intel Xeon).", "HSE06 search for a lower electronic state in our DFT code, 4 runs (108 atoms): 1,523 to 7,081 s each on 16 vCPUs (AMD EPYC, AMD EPYC 9755, Intel Xeon).", "r²SCAN+rVV10 search for a lower electronic state in our DFT code, 6 runs (108 atoms): 333 to 1,350 s each on 16 vCPUs (Intel Xeon, Intel Xeon 6975P-C, Intel Xeon Platinum 8488C).", "screened hybrid single point in our DFT code (108 atoms): 23 s on one H200.", "screened hybrid single point with a search for a lower electronic state in our DFT code, in which at least one calculation stopped for want of memory, 3 runs (108 atoms): 2,149 to 4,756 s each on 16 vCPUs (AMD EPYC, AMD EPYC 9755, Intel Xeon).", "screened hybrid single point with a search for a lower electronic state in our DFT code, 3 runs (108 atoms): 2,919 to 7,739 s each on 60 vCPUs (Intel Xeon).", "rev-vdW-DF2 single point in our DFT code (108 atoms): 30 s on 16 vCPUs (AMD EPYC).", "rev-vdW-DF2 relaxation with a search for a lower electronic state in our DFT code, 4 runs (108 atoms): 128 to 411 s each on 16 vCPUs (AMD EPYC 9755, Intel Xeon).", "r²SCAN+rVV10 spin–orbit single point in our DFT code (108 atoms): 14 s on one H200.", "r²SCAN+rVV10 spin–orbit single point with a search for a lower electronic state in our DFT code, 4 runs (108 atoms): 24 to 48 s each on one H100.", "screened hybrid single point with a search for a lower electronic state in our DFT code (108 atoms): 5,502 s on 16 vCPUs (AMD EPYC 9755)."]}